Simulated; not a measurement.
{"formula": "Y2Pd2Pt4P", "space_group": "I4/mmm", "property": "orbital make-up of the electronic states", "method": {"name": "r²SCAN, with Löwdin's projections of the states", "program": "our DFT code", "known_error": "In our tests on 61 crystals, our DFT code and VASP agreed within 0.05 eV on a centre and 1 point on a share nine times in ten, but another choice of orbitals often changes a share by 10 to 60% of itself, and typically moves a centre by 0.1 eV, or by 0.3 for an early metal's d and 0.7 for a metal's p."}, "notes": ["Our DFT code projects the states on free atoms' orbitals, made orthogonal by Löwdin's method, and our own script averages over energy, so counts and shares are approximate.", "A shell's centre is the mean energy of the middle 80% of its filled states, over all its element's atoms, and its marks are the means around their 10% and 90% points. Its count includes its share of the bonds, so a formally empty shell has one too.", "Energies are from the Fermi level, and states are counted down to −12 eV, or −17 for Y 4d and P 3p. A shell may have gaps between its marks, so its centre is a mean and needn't be a level. Weight in a distant band can pull a mark far out, and the centre too.", "Densities of states are of both spins, and are converged to about 5%, except beside narrow peaks and in dips. Those at the Fermi level are averaged over about 0.1 eV, so beside a steep edge they take in its tail.", "The rest of the states lies in shells that aren't named, such as most elements' outer s, or in no orbital, as between the atoms. Most metals' empty p shells aren't projected on, so their neighbours' counts and shares take in part of that weight.", "The d shell of Y is wide enough to take in part of the neighbours' states, so its weight in the filled states and at the Fermi level can be too high.", "These states are calculated without spin–orbit coupling, which would split Pt 5d."], "structure": {"cell": {"a": 6.093, "c": 8.551}, "sites": [["Y", "4d", 0, 0.5, 0.25], ["Pd", "4e", 0, 0, 0.2694], ["Pt", "8h", 0.2659, 0.2659, 0], ["P", "2a", 0, 0, 0]], "relaxed_in": "r²SCAN", "starting_structure": "a calculated one from the Alexandria database"}, "values": {"filled_shells": {"Y 4d": {"electrons_per_atom": 1.9, "centre_eV": -3.79, "lower_mark_eV": -6.2, "upper_mark_eV": -1.2}, "Pd 4d": {"electrons_per_atom": 9.3, "centre_eV": -3.65, "lower_mark_eV": -5.5, "upper_mark_eV": -1.9}, "Pt 5d": {"electrons_per_atom": 9.0, "centre_eV": -3.84, "lower_mark_eV": -5.7, "upper_mark_eV": -1.8}, "P 3p": {"electrons_per_atom": 3.5, "centre_eV": -6.29, "lower_mark_eV": -8.1, "upper_mark_eV": -1.4}}, "states_at_the_fermi_level_per_eV_per_atom": 0.43, "mean_states_per_eV_per_atom_in_ranges_from_the_fermi_level": {"−1.5 to 0 eV": 0.32, "−0.3 to 0 eV": 0.43, "0 to 0.3 eV": 0.43, "0 to 1.5 eV": 0.57}, "shares_at_the_fermi_level_percent": {"Pt 5d": 29, "Y 4d": 20, "Pd 4d": 9, "P 3p": 6, "the rest": 35}, "states_at_the_fermi_level_per_eV_per_atom_of_its_element": {"Y 4d": 0.39, "Pd 4d": 0.18, "Pt 5d": 0.28, "P 3p": 0.24}}, "ground_state": {"method": "r²SCAN", "program": "our DFT code", "energy_above_hull_meV_per_atom": 69, "magnetic_order": "none"}, "notes_on_the_results": {"notes": ["Within 1.5 eV of the Fermi level the density of states, per eV and atom and averaged over about 0.1 eV, is highest (0.82) at the lower end of that range. Within 1.5 eV of the Fermi level it is lowest (0.099) at −1.05 eV."]}, "run_times": {"this_property": ["Our DFT code, r²SCAN single point with density of states (9 atoms, 8×8×8 k-mesh, 15×15×15 k-mesh for the density of states): 33 s on 16 vCPUs (Intel Xeon)."]}}